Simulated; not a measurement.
{"formula": "SrPb2Sn3Te6", "space_group": "C2/m", "property": "orbital make-up of the electronic states", "method": {"name": "r²SCAN+rVV10, with Löwdin's projections of the states", "program": "our DFT code", "known_error": "In our tests on 61 crystals, our DFT code and VASP agreed within 0.05 eV on a centre and 1 point on a share nine times in ten, but another choice of orbitals often changes a share by 10 to 60% of itself, and typically moves a centre by 0.1 eV, or by 0.3 for an early metal's d and 0.7 for a metal's p."}, "notes": ["Our DFT code projects the states on free atoms' orbitals, made orthogonal by Löwdin's method, and our own script averages over energy, so counts and shares are approximate.", "A shell's centre is the mean energy of the middle 80% of its filled states, over all its element's atoms, and its marks are the means around their 10% and 90% points. Its count includes its share of the bonds, so a formally empty shell has one too.", "Energies are from the valence-band top, and states are counted down to −17 eV. A shell may have gaps between its marks, so its centre is a mean and needn't be a level. Weight in a distant band can pull a mark far out, and the centre too.", "The shares of the highest filled and the lowest empty state are means over any states that are degenerate with them. Those within 0.3 eV can differ, since a flatter band nearby can outweigh that state.", "The rest of the states lies in shells that aren't named, such as most elements' outer s, or in no orbital, as between the atoms. Most metals' empty p shells aren't projected on, so their neighbours' counts and shares take in part of that weight.", "The empty d shell of Sr is projected on for the shares, and not for the counts.", "The d shell of Sr is wide enough to take in part of the neighbours' states, so its weight in the filled states can be too high.", "These states are calculated without spin–orbit coupling, which would split Pb 6p, Sn 5p and Te 5p, and could mix or swap the make-up of the band edges.", "The remaining notes are on the crystal's structure and ground state.", "The ground state's two gaps alone don't show whether spin–orbit coupling has inverted the bands.", "Without spin–orbit coupling, the gap in r²SCAN+rVV10 of a compound of Pb, Bi or Po can be far wider than the real one, as it is in PbTe and Bi₂Te₃.", "With spin–orbit coupling a gap in r²SCAN+rVV10 is usually too narrow, unless the bands are inverted, so it needn't be nearer the real one than the gap without."], "structure": {"cell": {"a": 19.908, "b": 4.555, "c": 9.14, "beta": 103.43}, "sites": [["Sr", "2a", 0, 0, 0], ["Pb", "4i", 0.333, 0, 0.6666], ["Sn", "2c", 0, 0, 0.5], ["Sn", "4i", 0.3335, 0, 0.1682], ["Te", "4i", 0.1654, 0, 0.5875], ["Te", "4i", 0.1702, 0, 0.0797], ["Te", "4i", 0.4985, 0, 0.2575]], "relaxed_in": "r²SCAN+rVV10", "starting_structure": "a calculated one from the Alexandria database"}, "values": {"filled_shells": {"Pb 6s": {"electrons_per_atom": 1.9, "centre_eV": -7.87, "lower_mark_eV": -10.1, "upper_mark_eV": -2.7}, "Pb 6p": {"electrons_per_atom": 1.8, "centre_eV": null, "lower_mark_eV": null, "upper_mark_eV": -1.1}, "Sn 5s": {"electrons_per_atom": 1.9, "centre_eV": -5.91, "lower_mark_eV": -8.9, "upper_mark_eV": -0.7}, "Sn 5p": {"electrons_per_atom": 1.9, "centre_eV": null, "lower_mark_eV": null, "upper_mark_eV": -1.7}, "Te 5s": {"electrons_per_atom": 1.8, "centre_eV": -11.02, "lower_mark_eV": -11.8, "upper_mark_eV": -8.1}, "Te 5p": {"electrons_per_atom": 4.5, "centre_eV": -2.35, "lower_mark_eV": -5.2, "upper_mark_eV": -0.8}}, "shares_within_0.3_eV_of_the_valence_band_top_percent": {"Te 5p": 63, "Sn 5s": 20, "Pb 6s": 4, "Pb 6p": 4, "Sr 4d": 3, "Sn 5p": 2, "Te 5s": 1, "the rest": 2}, "shares_within_0.3_eV_of_the_conduction_band_bottom_percent": {"Pb 6p": 38, "Sn 5p": 38, "Te 5s": 13, "Te 5p": 5, "the rest": 4}, "shares_of_the_highest_filled_state_percent": {"Te 5p": 61, "Sn 5s": 21, "Pb 6s": 9, "Sr 4d": 5, "Te 5s": 1, "Sn 5p": 1, "the rest": 2}, "shares_of_the_lowest_empty_state_percent": {"Pb 6p": 42, "Sn 5p": 36, "Te 5s": 17, "Te 5p": 1, "the rest": 4}}, "ground_state": {"method": "r²SCAN+rVV10", "program": "our DFT code", "energy_above_hull_meV_per_atom": 26, "magnetic_order": "none"}, "notes_on_the_results": {"notes": ["Part of Pb 6p lies far down, among the s bands, which pull its lower mark down to −10.2 eV, and can pull its centre too, which comes out at −3.42 eV, so neither is given as a value.", "Part of Sn 5p lies far down, among the s bands, which pull its lower mark down to −10.4 eV, and can pull its centre too, which comes out at −3.70 eV, so neither is given as a value."]}, "run_times": {"this_property": ["Our DFT code, r²SCAN+rVV10 single point with density of states, 2 runs (12 atoms, 108 k-points, 1,183-point k-mesh for the density of states): 2.2 to 2.3 min each on 16 vCPUs (Intel Xeon).", "Of these, the runs added for the analysis of the shells (methods run: r²SCAN+rVV10) used 35 vCPU-minutes.", "Of these, the runs added for the analysis of the band edges (methods run: r²SCAN+rVV10) used 37 vCPU-minutes.", "A calculation may also rest on runs that weren't added for it."]}}